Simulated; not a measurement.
{"material": "LiBi", "space_group": "P4/mmm (123)", "method": "Plane-wave PAW DFT in our DFT code, on a perfect, fully ordered crystal, which may really be disordered, or stable only at another pressure or temperature. The main method, r²SCAN, relaxed it at 0 K within its space group, and searched its primitive cell for a lower electronic or magnetic state. Its Fermi surface is in r²SCAN, PBEsol, LAK (the meta-GGA of Lebeda, Aschebrock and Kümmel), HSE06 and r²SCAN with spin–orbit coupling, all from that structure and any moments, with no further search. Spin–orbit coupling is left out unless it's named. The interpolated bands were cut into sheets at a row of energies, for a thermal mean at 295 K, and Chambers's formula was summed over the electrons' semiclassical orbits on them, without magnetic breakdown. Except in any section on phonons, the scattering isn't calculated. Every state is assumed to have either the same mean free path λ or the same relaxation time, whose size then cancels from the weak-field Hall coefficient.", "definitions": "The Hall tensor R is that of E = (R B) × J, and is negative for electrons. Its mean is a third of its trace. The Hall density is 1/|eR|, from that mean, and counts the carriers only for a single round pocket. ρλ is the resistivity times an equal path, and its mean is that of the mean conductivity. The Hall mobility is the size of the mean R over the mean resistivity, so in an anisotropic metal it mixes directions. It's left out where the anisotropy is extreme, or puts it above the mobility for every choice of axes. The ballistic conductance is per area of the named plane. x lies along a, y in the plane of a and b, and z at right angles to both.", "tests": "Our tests, as shares of a Hall tensor's largest component (or of 0.5e-10 m³/C, if that is more), for assumed scattering: in the main method, finer meshes and sheets moved about 4,000 metals' tensors at 0 K by a median 0.3%, about one in 100 by over 10%, and the worst by 56%. Our own sum over the triangles stands in for the orbits where the usual sheets failed, where ρλ differs over tenfold between directions, or where the tensors at 0 and 295 K lie very far apart. In PBEsol, VASP with BoltzTraP2 repeated 131 cells of up to 8 atoms within a median 2.5% for equal paths and 5% for equal times, though a tenth were over about 20% off, and the worst 73%. The finer settings moved the mean transverse magnetoresistance at 100 T nm by a median 0.3% of itself and up to 20%, where it's over 0.001%. HSE06's k-mesh is twice as coarse as the others', and neither it nor the phonons' meshes were tested.", "lab_check": "Our Hall coefficients missed their lab check, which was fixed beforehand for equal paths. In 15 nonmagnetic compounds at room temperature, two of them silicides and none an aluminide, the main method's differed from the measured ones by a median 59%, with one sign wrong, and 5 of 14 elements' signs were wrong too. For equal times the compounds' differed by 57%, with no sign wrong. With the phonons' own scattering they differed by 39%, with no sign wrong, in the 14 that gave a value. Most of the measurements are of films or were read off figures, and three doubtful ones were left out. Other studies of three of our worst misses, which we looked for only afterwards, differ from those used by up to tenfold and lie nearer to ours, so these figures may overstate our errors up to twofold.", "doubts": ["Some of these results are doubtful; see the notes after them."], "with_the_phonons'_scattering": {"method": "The linearised Boltzmann equation was solved at 295 K, at each functional's own 0 K lattice and without spin–orbit coupling, with harmonic phonons and their couplings from density-functional perturbation theory. It leaves out thermal expansion, anharmonicity, defects and all other scattering. The mean free path is ρλ over the resistivity, averaged over three axes.", "by_method": {"r²SCAN": {"Hall_coefficient_1e-10_m3_C": {"field along a": 1.77, "field along c": -0.091, "mean": 1.15}, "resistivity_uohm_cm": {"along a": 9.63, "along c": 24.6, "mean": 12.1}, "mean_free_path_nm": 8.11, "Hall_mobility_cm2_V_s": 9.5, "cell_lengths_A": [3.33, 3.33, 4.31]}, "PBEsol": {"Hall_coefficient_1e-10_m3_C": {"field along a": 1.5, "field along c": 0.309, "mean": 1.1}, "resistivity_uohm_cm": {"along a": 7.5, "along c": 19.3, "mean": 9.42}, "mean_free_path_nm": 9.98, "Hall_mobility_cm2_V_s": 12.0, "cell_lengths_A": [3.319, 3.319, 4.192]}, "RPBE": {"Hall_coefficient_1e-10_m3_C": {"field along a": 1.67, "field along c": 0.538, "mean": 1.29}, "resistivity_uohm_cm": {"along a": 10.4, "along c": 23.6, "mean": 12.7}, "mean_free_path_nm": 7.92, "Hall_mobility_cm2_V_s": 10.0, "cell_lengths_A": [3.399, 3.399, 4.296]}}, "the_resistivity's_lab_check": "This method missed its lab check. At room temperature the main method differed from the measured phonon-limited resistivities of 10 compounds by a factor of 1.6 on average (7 too low). Studies of one compound can differ by 70%. It differed from 16 less certain values, most of which include defects' resistance, by a factor of 1.9 on average (15 too low)."}, "Hall_coefficient_at_295_K_for_assumed_scattering_1e-10_m3_C": {"r²SCAN": {"equal_mean_free_paths": {"field along a": 1.47, "field along c": -0.348, "mean": 0.863}, "equal_relaxation_times": {"field along a": 0.688, "field along c": -0.258, "mean": 0.373}}, "PBEsol": {"equal_mean_free_paths": {"field along a": 1.38, "field along c": -0.43, "mean": 0.779}, "equal_relaxation_times": {"field along a": 0.685, "field along c": -0.363, "mean": 0.335}}, "LAK": {"equal_mean_free_paths": {"field along a": 1.4, "field along c": -0.374, "mean": 0.806}, "equal_relaxation_times": {"field along a": 0.688, "field along c": -0.25, "mean": 0.375}}, "HSE06": {"equal_mean_free_paths": {"field along a": 1.48, "field along c": -0.387, "mean": 0.854}, "equal_relaxation_times": {"field along a": 0.709, "field along c": -0.344, "mean": 0.358}}, "r²SCAN with spin–orbit coupling": {"equal_mean_free_paths": {"field along a": 0.792, "field along c": -0.825, "mean": 0.253}, "equal_relaxation_times": {"field along a": -0.576, "field along c": -0.84, "mean": -0.664}}}, "its_mean_for_equal_paths": {"sign": "All 5 methods with a value have it positive, though they share that assumption.", "range_across_methods_1e-10_m3_C": 0.61, "as_percent_of_their_mean_size": 86.0, "equal_times_give_the_opposite_sign_in": ["r²SCAN with spin–orbit coupling"]}, "from_that_mean": {"r²SCAN": {"sign": "as of holes", "Hall_density_1e22_per_cm3": 7.23, "Hall_density_per_atom": 1.73, "Hall_mobility_for_each_nm_of_path_cm2_V_s": 0.855}, "PBEsol": {"sign": "as of holes", "Hall_density_1e22_per_cm3": 8.01, "Hall_density_per_atom": 1.91, "Hall_mobility_for_each_nm_of_path_cm2_V_s": 0.762}, "LAK": {"sign": "as of holes", "Hall_density_1e22_per_cm3": 7.74, "Hall_density_per_atom": 1.85, "Hall_mobility_for_each_nm_of_path_cm2_V_s": 0.803}, "HSE06": {"sign": "as of holes", "Hall_density_1e22_per_cm3": 7.31, "Hall_density_per_atom": 1.75, "Hall_mobility_for_each_nm_of_path_cm2_V_s": 0.836}}, "by_band_in_r²SCAN_for_equal_paths": {"about": "The bands near the Fermi level, upwards in energy, but for those with next to no part. Two that a screw axis sticks together on a face of the zone count as one.", "bands": [{"percent_of_the_conductivity": 47.9, "part_of_the_mean_Hall_coefficient_1e-10_m3_C": 1.78}, {"percent_of_the_conductivity": 52.1, "part_of_the_mean_Hall_coefficient_1e-10_m3_C": -0.916}]}, "magnetoresistance": {"about": "The rise of the resistivity in a field, in % and to no finer than 0.001, for equal paths. It depends only on the field times the path. A mean is over fields and currents along x, y and z. These values have no lab check.", "transverse_mean": {"r²SCAN": {"100 T nm": 1.2, "1000 T nm": 28.0}, "PBEsol": {"100 T nm": 1.0, "1000 T nm": 27.0}, "LAK": {"100 T nm": 1.2, "1000 T nm": 27.0}, "HSE06": {"100 T nm": 1.1, "1000 T nm": 28.0}, "r²SCAN with spin–orbit coupling": {"100 T nm": 0.78, "1000 T nm": 29.0}}, "longitudinal_mean": {"r²SCAN": {"100 T nm": 0.25, "1000 T nm": 5.6}, "PBEsol": {"100 T nm": 0.22, "1000 T nm": 5.6}, "LAK": {"100 T nm": 0.25, "1000 T nm": 5.6}, "HSE06": {"100 T nm": 0.23, "1000 T nm": 5.6}, "r²SCAN with spin–orbit coupling": {"100 T nm": 0.14, "1000 T nm": 5.0}}, "in_r²SCAN_at_100_T_nm": {"field along x": {"current along x": 0.17, "current along y": 0.66, "current along z": 0.79}, "field along y": {"current along x": 0.66, "current along y": 0.17, "current along z": 0.79}, "field along z": {"current along x": 2.1, "current along y": 2.1, "current along z": 0.42}}}, "Fermi_surface": {"r²SCAN": {"rho_lambda_1e-16_ohm_m2": {"along a": 8.41, "along c": 16.9, "mean": 10.1}, "mean_speed_1e5_m_s": 15.5, "ballistic_conductance_1e15_S_m2": {"(001)": 0.422, "(100)": 0.767, "(110)": 0.866, "(101)": 0.706, "(111)": 0.831}}, "PBEsol": {"rho_lambda_1e-16_ohm_m2": {"along a": 8.63, "along c": 16.2, "mean": 10.2}, "mean_speed_1e5_m_s": 14.4, "ballistic_conductance_1e15_S_m2": {"(001)": 0.437, "(100)": 0.75, "(110)": 0.847, "(101)": 0.698, "(111)": 0.817}}, "LAK": {"rho_lambda_1e-16_ohm_m2": {"along a": 8.42, "along c": 16.4, "mean": 10.0}, "mean_speed_1e5_m_s": 15.9, "ballistic_conductance_1e15_S_m2": {"(001)": 0.434, "(100)": 0.767, "(110)": 0.867, "(101)": 0.71, "(111)": 0.834}}, "HSE06": {"rho_lambda_1e-16_ohm_m2": {"along a": 8.53, "along c": 16.9, "mean": 10.2}, "mean_speed_1e5_m_s": 16.4, "ballistic_conductance_1e15_S_m2": {"(001)": 0.423, "(100)": 0.756, "(110)": 0.853, "(101)": 0.698, "(111)": 0.82}}, "r²SCAN with spin–orbit coupling": {"rho_lambda_1e-16_ohm_m2": {"along a": 10.6, "along c": 21.4, "mean": 12.7}, "mean_speed_1e5_m_s": 12.5, "ballistic_conductance_1e15_S_m2": {"(001)": 0.339, "(100)": 0.602, "(110)": 0.689, "(101)": 0.556, "(111)": 0.657}}}, "at_0_K": {"Hall_coefficient_1e-10_m3_C": {"r²SCAN": {"equal_mean_free_paths": {"field along a": 1.47, "field along c": -0.348, "mean": 0.863}, "equal_relaxation_times": {"field along a": 0.689, "field along c": -0.258, "mean": 0.374}}}, "largest_change_of_a_component_with_finer_meshes_and_sheets_in_r²SCAN": {"equal_mean_free_paths": {"1e-10_m3_C": 0.001, "percent_of_the_largest_component": 0.1}, "equal_relaxation_times": {"1e-10_m3_C": 0.001, "percent_of_the_largest_component": 0.2}}}, "copper_calculated_likewise": {"Hall_coefficient_at_295_K_1e-10_m3_C": {"with_the_phonons'_scattering": {"r²SCAN": -0.399, "PBEsol": -0.389, "RPBE": -0.477}, "equal_mean_free_paths": {"r²SCAN": -0.357, "PBEsol": -0.358, "LAK": -0.35, "HSE06": -0.375}, "equal_relaxation_times": {"r²SCAN": -0.452, "PBEsol": -0.453, "LAK": -0.444, "HSE06": -0.472}}, "transverse_magnetoresistance_at_100_T_nm_percent": {"r²SCAN": 0.027, "PBEsol": 0.027, "LAK": 0.027, "HSE06": 0.028}}, "structure_in_r²SCAN": {"conventional_cell": {"lengths_A": [3.3302, 3.3302, 4.3097], "angles_deg": [90.0, 90.0, 90.0]}, "primitive_vectors_A": [[3.3302, 0.0, 0.0], [0.0, 3.3302, 0.0], [0.0, 0.0, 4.3097]], "fractional_sites": [["Li", 0.0, 0.0, 0.0], ["Bi", 0.5, 0.5, 0.5]]}, "notes_on_the_results": {"doubts": ["For a field along at least one axis, the Hall coefficient's sign depends on the scattering.", "In r²SCAN its ρλ differs 2-fold between directions, so a polycrystal's Hall coefficient can lie far from this mean."]}, "run_times": ["r²SCAN relaxation of the crystal, with a search for lower electronic states, in our DFT code (2 atoms): 88 s on 32 vCPUs (Intel Xeon).", "r²SCAN Fermi sheets at 295 K, with their orbits in a magnetic field, in our DFT code (2 atoms): 275 s on 16 vCPUs (Intel Xeon).", "r²SCAN Fermi sheets at 0 K, with their orbits in a magnetic field, in our DFT code, 2 runs (2 atoms): 22 to 50 s each on 16 vCPUs (AMD EPYC).", "PBEsol Fermi sheets at 295 K, with their orbits in a magnetic field, in our DFT code (2 atoms): 89 s on 16 vCPUs (AMD EPYC 9R45).", "LAK Fermi sheets at 295 K, with their orbits in a magnetic field, in our DFT code (2 atoms): 287 s on 16 vCPUs (AMD EPYC 9755).", "HSE06 Fermi sheets at 295 K, with their orbits in a magnetic field, in our DFT code (2 atoms): 168 s on 16 vCPUs (Intel Xeon).", "r²SCAN with spin–orbit coupling Fermi sheets at 295 K, with their orbits in a magnetic field, in our DFT code (2 atoms): 71 s on 16 vCPUs (AMD EPYC 9755).", "r²SCAN phonons and their Hall coefficient, in our DFT code (2 atoms): 337 s on 32 vCPUs (AMD EPYC 9755).", "PBEsol relaxation of the crystal, with a search for lower electronic states, in our DFT code (2 atoms): 32 s on 32 vCPUs (AMD EPYC 9755).", "PBEsol phonons and their Hall coefficient, in our DFT code (2 atoms): 262 s on 32 vCPUs (AMD EPYC 9755).", "RPBE relaxation of the crystal, with a search for lower electronic states, in our DFT code (2 atoms): 32 s on 32 vCPUs (AMD EPYC 9755).", "RPBE phonons and their Hall coefficient, in our DFT code (2 atoms): 175 s on 32 vCPUs (AMD EPYC)."]}